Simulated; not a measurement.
{"formula": "Tl2ZnMnF6", "space_group": "Fm-3m", "property": "refractive index and optical absorption", "method": {"name": "r²SCAN+U by independent particles, moved to HSE06's gap, without excitons, local fields, phonons or spin–orbit coupling", "program": "dft", "known_error": "We have no test on magnets, and in our tests on 54 other crystals with direct gaps over 1.2 eV, it missed the refractive index measured below the gap by 3% on average."}, "notes": ["In a magnet one shift for all transitions is crude, and those within an ion's own shell, which colour many such crystals, are missing. Its magnetic order, with its orbitals, has less symmetry than the given structure, and so adds to any difference between polarisations. Domains, or warmth, would average that part out. If p, d or f levels of Tl form a band edge, spin–orbit coupling mixes them, which can brighten a weak or forbidden transition, though not one that parity forbids, and can shrink the spread between polarisations.", "Spin–orbit coupling, which is left out, narrows the band gap by an estimated 0.18 eV, and may move the onsets by as much.", "The onsets share the error of HSE06's gap. In our tests on 44 magnetic insulators of 3d metals, HSE06 missed the measured gap, mostly an edge of absorption, by 0.7 eV on average, and was usually too wide.", "The remaining notes are on the crystal's structure and ground state.", "In our tests on five chlorides and bromides, the gap in r²SCAN with a U was up to 1.5 eV too narrow. We have tested no fluoride, whose gap may be several eV too narrow.", "With spin–orbit coupling a gap in r²SCAN+U is usually too narrow, so it needn't be nearer the real one than the gap without.", "r²SCAN+U can choose the wrong magnetic order, or give one to a crystal that really has none."], "caution": "Some of these results are doubtful; see the notes after them.", "structure": {"cell": {"a": 8.362}, "sites": [["Tl", "8c", 0.25, 0.25, 0.25], ["Zn", "4a", 0, 0, 0], ["Mn", "4b", 0.5, 0.5, 0.5], ["F", "24e", 0.2451, 0, 0]], "relaxed_in": "r²SCAN+U (U = 1.7 eV on Mn)", "starting_structure": "a calculated one from the Alexandria database"}, "values": {"refractive_index_at_long_wavelengths": 1.79, "electronic_permittivity": 3.2, "refractive_index_at_589_nm": 1.82, "abbe_number": 37, "onset_of_direct_absorption_at_1_per_μm_eV": 5.15, "onset_above_band_gap_eV": 0.82, "onset_of_direct_absorption_at_10_per_μm_eV": 5.71, "direct_absorption_at_589_nm_per_μm": 0, "efficiency_of_an_ideal_solar_cell_0.5_μm_thick_by_direct_absorption_percent": 0.0}, "ground_state": {"method": "r²SCAN+U", "program": "dft", "energy_above_hull_meV_per_atom": 0, "magnetic_order": "antiferromagnetic"}, "notes_on_the_results": {"notes": ["Every transition is moved up by 1.02 eV, which makes the least direct gap 4.41 eV, as in HSE06. The band gap in HSE06 is 4.32 eV, and without phonons nothing is absorbed between the two.", "The transition across r²SCAN+U's least direct gap is forbidden or nearly so: its Kane energy 2|p|²/m is under 0.01 eV. The first transition at that point whose mean Kane energy is 1 eV or more lies 1.26 eV higher.", "Direct absorption that is under 1 per μm, but can still matter in a thick piece, begins at the least direct gap of 4.41 eV.", "Some polarisation reaches 1 per μm at 5.03 eV, and at 5.23 eV all of them do, a spread of 0.20 eV.", "Up to 11 eV, the mean ε₂, smoothed by 0.1 eV, has peaks of 3.4 at 7.0 eV and 5.6 at 9.3 eV.", "The order of its spins splits polarisations that the given structure makes alike, so the spread of the onsets is unsure, and the birefringence may owe something to that order."]}, "run_times": {"this_property": ["HSE06 single point (20 atoms, 32 k-points, spin-polarised): 66 s on 16 vCPUs (Intel Xeon).", "r²SCAN+U single point with independent-particle optics (20 atoms, 216 k-points, 167 bands, k·p interpolation between the k-points, spin-polarised): 71 s on 16 vCPUs (Intel Xeon).", "r²SCAN+U single point with independent-particle optics (20 atoms, 216 k-points, 1 k-point for the optics, 43 empty bands, spin-polarised): 28 s on 16 vCPUs (AMD EPYC).", "Together these used 44 vCPU-minutes."]}}